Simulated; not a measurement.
{"formula": "MgNiIrGa", "space_group": "F-43m", "property": "relaxed structure and formation energy", "method": {"name": "r²SCAN", "program": "our DFT code", "known_error": "On magnetic metals in our tests, it missed measured formation enthalpies by 0.08 eV per atom and volumes by 2% on average. Its competing phases and elements may have used any of our builds. Put on one zero, their energies agreed within 0.13 meV per atom in nine of ten, but about one magnetic run in fifty ended in another state."}, "notes": ["A learned potential took the relaxation's first steps, and DFT finished it. No distortion of lower symmetry was looked for, except any that an order of spins or orbitals brings, so the crystal may be unstable against one.", "In our tests the cohesive energies of 22 transition metals missed by 0.4 eV per atom on average, and a compound carries its elements' errors in proportion.", "The states at the Fermi level are averaged over about 0.1 eV.", "Our list of phases has no other structure of this formula, so none was compared."], "caution": "Some of these results are doubtful; see the notes after them.", "structure": {"cell": {"a": 5.991}, "sites": [["Mg", "4a", 0, 0, 0], ["Ni", "4c", 0.25, 0.25, 0.25], ["Ir", "4d", 0.75, 0.75, 0.75], ["Ga", "4b", 0.5, 0.5, 0.5]], "relaxed_in": "r²SCAN", "before_relaxation": {"source": "a calculated one from the Alexandria database", "space_group": "F-43m", "cell": {"a": 6.055}, "sites": [["Mg", "4a", 0, 0, 0], ["Ni", "4c", 0.25, 0.25, 0.25], ["Ir", "4d", 0.75, 0.75, 0.75], ["Ga", "4b", 0.5, 0.5, 0.5]]}}, "values": {"formation_energy_eV_per_atom": -0.417, "energy_above_hull_meV_per_atom": 35, "cohesive_energy_eV_per_atom": 4.5, "band_gap_eV": 0.0, "states_at_fermi_level_per_eV_per_atom": 0.32, "unenhanced_sommerfeld_coefficient_mJ_per_K2_per_mol_of_atoms": 0.75, "density_g_per_cm3": 10.65, "volume_Å3_per_atom": 13.44, "magnetic_order": "ferromagnetic", "kind_of_order_is_decided_in_this_method": true, "net_moment_μB_per_formula_unit": 0.31, "formation_energy_with_spin_orbit_eV_per_atom": -0.403, "band_gap_with_spin_orbit_eV": 0.0, "states_at_fermi_level_with_spin_orbit_per_eV_per_atom": 0.34, "dimensions_of_bonding": 3, "is_polar": false, "nearest_neighbours_Å": {"Mg–Ir": 2.59, "Mg–Ni": 2.59, "Ni–Ga": 2.59}, "neighbours": {"Mg": "4 Ni at 2.59 Å, 4 Ir at 2.59 Å and 6 Ga at 3.00 Å", "Ni": "4 Mg at 2.59 Å, 4 Ga at 2.59 Å and 6 Ir at 3.00 Å", "Ir": "4 Mg at 2.59 Å, 4 Ga at 2.59 Å and 6 Ni at 3.00 Å", "Ga": "4 Ni at 2.59 Å, 4 Ir at 2.59 Å and 6 Mg at 3.00 Å"}, "lowest_mixture_of_other_formulas": [{"formula": "Mg2Ir2Ga", "space_group": "P4/mbm", "share_of_atoms": 0.625, "formation_energy_eV_per_atom": -0.523, "structure_is_from": "OQMD"}, {"formula": "Ni2Ga", "space_group": "Pmma", "share_of_atoms": 0.375, "formation_energy_eV_per_atom": -0.333, "structure_is_by_analogy": true}], "energy_above_that_mixture_meV_per_atom": 35}, "notes_on_the_results": {"notes": ["The values with spin–orbit coupling rest on a further run, with no atom moved and the spins started along c. All the others leave it out. In our tests on six compounds, our DFT code and VASP differed by 0.01 eV per atom on average in the coupling's effect on the formation energy. The coupling's change in the states at the Fermi level is only rough, above all near a band's edge, since its tetrahedra aren't corrected for the bands' curvature.", "The hull is built from a list of measured and predicted phases of these elements, in the same method. Most of those were relaxed by a learned potential and then loosely by DFT, which in a few left the potential's cell as it was. Where a further search of such a phase's structure and magnetic order ended lower and lowers the hull, that result counts.", "The formation energy is relative to hcp Mg, ferromagnetic fcc Ni, fcc Ir and α-Ga.", "DFT often gives a metal weak moments that the real one lacks, so this one's may not be real."]}, "run_times": {"relaxation_and_ground_state": ["The learned potential PET-OMat, first guess at the structure, which DFT may not use (4 atoms): 13 s on 4 vCPUs (Intel Xeon).", "Our DFT code, r²SCAN single point, 8 runs: from 5 s (4 atoms, 9×9×9 k-mesh, light settings) to 18 s (8 atoms, 432 k-points, spin-polarised, light settings) on 4 vCPUs (AMD EPYC), summing to 72 s.", "Our DFT code, r²SCAN relaxation, 3 runs (4 atoms): from 6 s (9×9×9 k-mesh, 4 steps) to 15 s (16×16×16 k-mesh, 5 steps) on 4 vCPUs (AMD EPYC), summing to 35 s.", "Our DFT code, r²SCAN relaxation, 2 runs (4 atoms, 16×16×16 k-mesh, spin-polarised): 8 s (2 steps) and 14 s (5 steps) on 16 vCPUs (AMD EPYC).", "Our DFT code, r²SCAN single point with band energies (4 atoms, 16×16×16 k-mesh, bands at 145 k-points, spin-polarised): 19 s on 4 vCPUs (AMD EPYC).", "Our DFT code, r²SCAN single point with density of states (4 atoms, 14×14×14 k-mesh, spin-polarised): 17 s on 4 vCPUs (AMD EPYC).", "Our DFT code, r²SCAN+SOC single point with density of states (4 atoms, 14×14×14 k-mesh): 52 s on 16 vCPUs (Intel Xeon).", "Together these used 30 vCPU-minutes."]}}